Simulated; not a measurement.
{"formula": "Zr3Al", "space_group": "Pm-3m", "property": "formation and cohesive energy", "units": {"formation energy": "eV per atom", "cohesive energy": "eV per atom"}, "notes": ["These energies are for 0 K, without zero-point motion, and without spin–orbit coupling unless their method names it.", "The starting structure is a calculated one from the Materials Project, with 4 atoms in the primitive cell.", "Each ground state has the lowest of a few collinear magnetic orders, which needn't be the real crystal's.", "A method without structure_from relaxed the crystal itself. Its time sums all of its runs on this crystal, with any search of magnetic orders. A method with structure_from starts from that ground state, whose runs its time leaves out, and so does one with relaxed_again_from, which then relaxes the crystal by its own method. Runs on elements and free atoms, which many crystals share, are mostly left out too. Machines differ, so like runs' times can differ severalfold. K-points are counted before symmetry."], "calculated": {"the local density approximation": [{"method": "LDA", "program": "our DFT code", "notes": ["Its PAW files were made for PBE, and in tests two programs' LDA formation energies typically differed by 0.01 eV per atom, and by 0.02 in oxides."], "values": {"formation energy": -0.32}, "magnetic_order": "none", "vCPU_hours": 0.036, "longest_run": "Our DFT code, LDA relaxation (4 atoms, 2,916 k-points, 4 steps): 7 s on 4 vCPUs (AMD EPYC)"}], "GGAs": [{"method": "BLYP", "program": "our DFT code", "values": {"formation energy": -0.294}, "magnetic_order": "none", "vCPU_hours": 0.044, "longest_run": "Our DFT code, BLYP relaxation (4 atoms, 500 k-points, 5 steps): 8 s on 4 vCPUs (Intel Xeon)"}, {"method": "PBE", "program": "our DFT code", "values": {"formation energy": -0.301}, "magnetic_order": "none", "vCPU_hours": 0.046, "longest_run": "Our DFT code, PBE relaxation (4 atoms, 2,916 k-points, 4 steps): 10 s on 4 vCPUs (AMD EPYC)"}, {"method": "PBEsol", "program": "our DFT code", "values": {"formation energy": -0.318}, "magnetic_order": "none", "vCPU_hours": 0.043, "longest_run": "Our DFT code, PBEsol relaxation (4 atoms, 2,916 k-points, 4 steps): 12 s on 4 vCPUs (AMD EPYC)"}, {"method": "revPBE", "program": "our DFT code", "values": {"formation energy": -0.295}, "magnetic_order": "none", "vCPU_hours": 0.04, "longest_run": "Our DFT code, revPBE relaxation (4 atoms, 2,916 k-points, 4 steps): 10 s on 4 vCPUs (AMD EPYC)"}, {"method": "RPBE", "program": "our DFT code", "values": {"formation energy": -0.292}, "magnetic_order": "none", "vCPU_hours": 0.041, "longest_run": "Our DFT code, RPBE relaxation (4 atoms, 2,916 k-points, 4 steps): 8 s on 4 vCPUs (AMD EPYC)"}], "GGAs with dispersion forces": [{"method": "BEEF-vdW", "program": "VASP 6.6.1", "values": {"formation energy": -0.299}, "magnetic_order": "none"}, {"method": "optB86b-vdW", "program": "VASP 6.6.1", "values": {"formation energy": -0.314}, "magnetic_order": "none"}, {"method": "optB88-vdW", "program": "VASP 6.6.1", "values": {"formation energy": -0.311}, "magnetic_order": "none"}, {"method": "PBE+D3", "program": "our DFT code", "values": {"formation energy": -0.318}, "magnetic_order": "none", "vCPU_hours": 0.05, "longest_run": "Our DFT code, PBE+D3 relaxation (4 atoms, 2,916 k-points, 4 steps): 13 s on 4 vCPUs (AMD EPYC)"}, {"method": "rev-vdW-DF2", "program": "VASP 6.6.1", "values": {"formation energy": -0.313}, "magnetic_order": "none"}, {"method": "revPBE+D3", "program": "our DFT code", "values": {"formation energy": -0.325}, "magnetic_order": "none", "vCPU_hours": 0.039, "longest_run": "Our DFT code, revPBE+D3 relaxation (4 atoms, 500 k-points, 5 steps): 9 s on 4 vCPUs (AMD EPYC)"}, {"method": "rVV10", "program": "VASP 6.6.1", "values": {"formation energy": -0.288}, "magnetic_order": "none"}, {"method": "vdW-DF-cx", "program": "VASP 6.6.1", "values": {"formation energy": -0.317}, "magnetic_order": "none"}, {"method": "vdW-DF2", "program": "VASP 6.6.1", "values": {"formation energy": -0.28}, "magnetic_order": "none"}, {"method": "vdW-DF3-opt2", "program": "VASP 6.6.1", "values": {"formation energy": -0.314}, "magnetic_order": "none"}], "meta-GGAs": [{"method": "LAK", "program": "VASP 6.6.1", "values": {"formation energy": -0.28}, "magnetic_order": "antiferromagnetic"}, {"method": "MS2", "program": "VASP 6.6.1", "values": {"formation energy": -0.306}, "magnetic_order": "none"}, {"method": "OFR2", "program": "VASP 6.6.1", "notes": ["In our tests this functional took one or more elements, which it isn't run on, to energies that seem too low by over 0.1 eV per atom. A compound could do the same."], "values": {"formation energy": -0.303}, "magnetic_order": "none"}, {"method": "revTPSS", "program": "VASP 6.6.1", "notes": ["In our tests this functional took one or more elements, which it isn't run on, to energies that seem too low by over 0.1 eV per atom. A compound could do the same."], "values": {"formation energy": -0.314}, "magnetic_order": "none"}, {"method": "r²SCAN", "program": "our DFT code", "notes": ["Its formation energy is from ω-Zr (space group P6/mmm, lower in r²SCAN than its usual form) and fcc Al (space group Fm-3m)."], "values": {"formation energy": -0.309, "cohesive energy": 5.48}, "magnetic_order": "none", "vCPU_hours": 0.11, "longest_run": "Our DFT code, r²SCAN single point (8 atoms, 216 k-points, spin-polarised, light settings): 20 s on 4 vCPUs (Intel Xeon)"}, {"method": "r²SCAN", "program": "VASP 6.6.1", "notes": ["Its formation energy is from ω-Zr (space group P6/mmm, lower in r²SCAN than its usual form) and fcc Al (space group Fm-3m)."], "values": {"formation energy": -0.309, "cohesive energy": 5.47}, "magnetic_order": "none"}, {"method": "r²SCAN+D3", "program": "our DFT code", "values": {"formation energy": -0.314}, "magnetic_order": "none", "vCPU_hours": 0.08, "longest_run": "Our DFT code, r²SCAN+D3 relaxation (4 atoms, 2,916 k-points, 4 steps): 12 s on 4 vCPUs (AMD EPYC)"}, {"method": "r²SCAN+D4", "program": "our DFT code", "values": {"formation energy": -0.307}, "magnetic_order": "none", "vCPU_hours": 0.14, "longest_run": "Our DFT code, r²SCAN+D4 single point (8 atoms, 216 k-points, spin-polarised, light settings): 20 s on 4 vCPUs (Intel Xeon)"}, {"method": "r²SCAN+rVV10", "program": "our DFT code", "notes": ["Its formation energy is from ω-Zr (space group P6/mmm, lower in r²SCAN+rVV10 than its usual form) and fcc Al (space group Fm-3m)."], "values": {"formation energy": -0.31, "cohesive energy": 5.73}, "magnetic_order": "none", "vCPU_hours": 0.11, "longest_run": "Our DFT code, r²SCAN+rVV10 relaxation (4 atoms, 500 k-points, 5 steps): 9 s on 4 vCPUs (Intel Xeon)"}, {"method": "SCAN", "program": "VASP 6.6.1", "values": {"formation energy": -0.31}, "magnetic_order": "none"}], "hybrid functionals": [{"method": "B3LYP", "program": "our DFT code", "values": {"formation energy": -0.291}, "magnetic_order": "none", "vCPU_hours": 0.3, "longest_run": "Our DFT code, B3LYP relaxation (4 atoms, 256 k-points, 4 steps): 40 s on 16 vCPUs (AMD EPYC)"}, {"method": "HSE06", "program": "our DFT code", "values": {"formation energy": -0.293}, "magnetic_order": "none", "vCPU_hours": 0.26, "longest_run": "Our DFT code, HSE06 relaxation (4 atoms, 256 k-points, 4 steps): 32 s on 16 vCPUs (AMD EPYC)"}, {"method": "HSE06+D3", "program": "our DFT code", "values": {"formation energy": -0.309}, "magnetic_order": "none", "vCPU_hours": 0.4, "longest_run": "Our DFT code, HSE06+D3 relaxation (4 atoms, 256 k-points, 5 steps): 64 s on 16 vCPUs (AMD EPYC)"}, {"method": "HSEsol", "program": "our DFT code", "values": {"formation energy": -0.3}, "magnetic_order": "none", "vCPU_hours": 0.35, "longest_run": "Our DFT code, HSEsol relaxation (4 atoms, 256 k-points, 5 steps): 52 s on 16 vCPUs (AMD EPYC)"}, {"method": "PBE0", "program": "our DFT code", "values": {"formation energy": -0.285}, "magnetic_order": "none", "vCPU_hours": 0.26, "longest_run": "Our DFT code, PBE0 relaxation (4 atoms, 256 k-points, 4 steps): 34 s on 16 vCPUs (AMD EPYC)"}, {"method": "r²SCAN0", "program": "our DFT code", "values": {"formation energy": -0.277}, "magnetic_order": "none", "vCPU_hours": 0.3, "longest_run": "Our DFT code, r²SCAN0 relaxation (4 atoms, 256 k-points, 4 steps): 40 s on 16 vCPUs (AMD EPYC)"}, {"method": "r²SCANh", "program": "our DFT code", "values": {"formation energy": -0.301}, "magnetic_order": "none", "vCPU_hours": 0.28, "longest_run": "Our DFT code, r²SCANh relaxation (4 atoms, 256 k-points, 4 steps): 37 s on 16 vCPUs (AMD EPYC)"}]}, "without_a_value": [{"methods": ["AM05 in VASP"], "why": "It ran, and gave no value of this that we count. Its report says: Elemental Zr couldn't be calculated in AM05, so there is no formation energy."}]}